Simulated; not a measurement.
{"film": "amorphous In–Zn oxide (In:Zn = 2:1)", "defect": "an oxygen vacancy", "method": "Plane-wave PAW DFT in VASP 6.6.1, with the potentials In_d, Ga_d_GW, Zn, O and H, at 450 eV, in a periodic amorphous cell of about 72 metal atoms, made self-consistent at the one k-point (¼, ¼, ¼). Each run begins with a rough one in PBEsol, which in a charged cell gives a BRMIX warning, as it starts from neutral atoms. Every run is a single point at a structure that r²SCAN relaxed in our DFT code, in a cell that a learned potential had quenched. A defect's structure is a minimum from a search about one site. It needn't be the lowest there, nor its charge the stable one. The cell has one defect for about 100 O, and a uniform background cancels any charge. Its O are matched to the perfect film's by the least movement, which also names any vacant site, and a distance from the defect is from the nearest of that site and its H. r²SCAN and LAK are meta-GGAs, and HSE06 is a screened hybrid. A quadrupole coupling, as NMR sees it, is C_Q = eQV_zz/h, where V_zz is the largest principal value in size of the electric field gradient at the nucleus, with the atoms at rest and no spin. η is that tensor's asymmetry, from 0 to 1, and near 1 the sign of C_Q means little. Q is 2.85783 for ²H, −25.58 for ¹⁷O, 772 for ¹¹⁵In, 107 for ⁷¹Ga and 122 for ⁶⁷Zn, in mb (Pyykkö, Mol. Phys. 116, 1328, 2018), the last good to 8%. The cores are frozen, so their polarisation is left out. The atoms described are any H, any hydroxyl's O, the nearest metal to any H on metal and, where electrons are trapped, the nearby metal or pair of metals whose spheres gain most s electrons in r²SCAN. Beside an H, those must also match the metals that hold the electrons in our DFT code. If that leaves no O or no metal, the most changed one is added, which is that within 4 Å whose 1s level the defect moves most, up or down. In, Ga and Zn count as bonded to O within 2.65, 2.35 and 2.5 Å, and to H within 2.45, 2.2 and 2.25, and H to O within 1.3.", "film's_making": "The film is modelled by 8 cubic, periodic and stoichiometric cells of 168 atoms, with no surface and no hydrogen of their own. A learned potential cooled each from a melt, at 30 K/ps from 1,900 to 700 K, at no pressure. Most compositions were cooled more slowly, but those like this one then tend to crystallise. r²SCAN relaxed the cells to zero pressure, though a cube keeps a shear stress of about 1 GPa, and aged them: it put a vacancy (neutral, and +2) or a proton at each O, or a hydride beside each metal atom, relaxed, undid that and relaxed again, and kept any form that was over 0.04 eV lower with no O–O or metal–metal bond. A wider search can still find lower ones. A sputtered or ALD film isn't made so, and its structure may differ.", "known_errors": "Against PySCF's r²SCAN with all electrons in 11 small molecules, the gradients at In, Ga and Zn were on average 10 to 12% too small with the usual potentials, and 2 to 4% with semicore ones, which free the next s and p shells. With either they were about 4% too small at O, and 3% too large at H. In four cells of amorphous InGaZnO₄, semicore potentials raised In's by 10%, Ga's by 9% and Zn's by 4%. No value here is corrected for that. In five defects' cells with the usual potentials, a cutoff of 600 eV or four k-points moved an element's in r²SCAN by under 1% on average. No larger cell was tried, and no second code has repeated a film.", "lab_check": "Against seven measured couplings of Zn, Ga and O in crystalline oxides and hydroxides, r²SCAN's median miss was 20%, which misses our bar of 15%, LAK's 20% and HSE06's 18%. r²SCAN's were 20 to 26% too small at three Ga, 43% at the one Zn, and up to 17% too large at three O. With semicore potentials, which we tried afterwards, its median miss was 18%. We found none at In or H, or in a film.", "series": "Quadrupole couplings: oxygen vacancies in amorphous In–Zn oxide (In:Zn = 2:1)", "cell": {"name": "cell 5, site 156", "atoms_with_no_defect": "In48 Zn24 O96", "side_Å": 12.98, "film's_density_g/cm³": 6.48}, "charge": "0", "metals_about_the_vacant_site_in_the_perfect_film": "In4", "atoms_within_4_Å_of_the_defect_or_described_below,_by_their_numbers_in_this_cell,_xyz_in_Å": "the vacant site: 0.00 0.00 0.00; In 41: 0.16 -1.05 -0.95; In 31: -1.30 1.35 -0.56; O 147: 2.08 -0.98 -0.10; In 16: 1.83 0.43 1.43; O 98: -0.50 -2.44 0.54; O 148: 0.03 0.51 2.57; In 2: -0.70 -1.45 2.32; O 161: 1.25 2.48 0.86; O 103: -0.49 -1.91 -2.75; O 133: -3.34 0.72 0.24; O 157: -1.81 2.80 0.85; O 110: -0.28 2.99 -1.71; O 117: -2.51 1.18 -2.35; Zn 71: -0.29 3.08 2.02; O 162: -2.73 -0.78 2.37; O 165: -2.95 -2.13 -0.99; Zn 49: -3.63 -1.18 0.58; O 149: 1.15 -2.48 2.79; Zn 50: 0.47 2.10 -3.36; Zn 70: -1.86 -3.53 -0.25", "nuclei": [{"nucleus": "¹⁷O of atom 147", "is": "the most changed O within 4 Å", "neighbours_(and_how_many_O_each_metal_has)": "In at 2.10 Å (3 O), In at 2.10 Å (5 O), In at 2.24 Å (6 O)", "from_the_defect_Å": 2.3, "in_the_perfect_film": "In at 2.16 Å (6 O), In at 2.19 Å (6 O), In at 2.20 Å (6 O), In at 2.39 Å (5 O)", "moved_from_there_Å": 0.51, "in_the_perfect_film_in_r²SCAN": {"C_Q_MHz": 4.25, "η": 0.25}, "C_Q_MHz": {"r²SCAN": 5.24, "LAK": 4.82, "HSE06": 5.56}, "η": {"r²SCAN": 0.33, "LAK": 0.34, "HSE06": 0.35}}, {"nucleus": "¹¹⁵In of atom 41", "is": "a metal with a share of the trapped electrons", "neighbours": "O at 2.10, 2.10 and 2.14 Å; nearest metal In at 2.84 Å", "from_the_defect_Å": 1.42, "in_the_perfect_film": "O at 2.13, 2.15, 2.19, 2.20, 2.35 and 2.38 Å; nearest metal In at 2.98 Å", "moved_from_there_Å": 0.9, "s_electrons_gained_in_r²SCAN": 0.14, "in_the_perfect_film_in_r²SCAN": {"C_Q_MHz": 123, "η": 0.72}, "C_Q_MHz": {"r²SCAN": 204, "LAK": 211, "HSE06": 217}, "η": {"r²SCAN": 0.4, "LAK": 0.26, "HSE06": 0.38}}, {"nucleus": "¹¹⁵In of atom 31", "is": "a metal with a share of the trapped electrons", "neighbours": "O at 2.09, 2.16, 2.25 and 2.28 Å; nearest metal In at 2.84 Å", "from_the_defect_Å": 1.96, "in_the_perfect_film": "O at 2.07, 2.07, 2.11, 2.20 and 2.22 Å; nearest metal Zn at 3.23 Å", "moved_from_there_Å": 0.14, "s_electrons_gained_in_r²SCAN": 0.1, "in_the_perfect_film_in_r²SCAN": {"C_Q_MHz": 106, "η": 0.97}, "C_Q_MHz": {"r²SCAN": -272, "LAK": -283, "HSE06": -288}, "η": {"r²SCAN": 0.14, "LAK": 0.15, "HSE06": 0.13}}], "other_atoms_within_4_Å": {"columns": "the atom (and its neighbours), its distance from the defect in Å, C_Q in MHz in the perfect film in r²SCAN, the same here in r²SCAN, LAK and HSE06, and η here in r²SCAN", "rows": ["In 16 (5 O, was 6 O) 2.36 -130 -129 -128 -136 0.71", "O 98 (In2Zn2) 2.55 2.15 2.77 2.64 2.94 0.24", "O 148 (In3, was In3Zn) 2.62 4.48 4.46 4.15 4.71 0.40", "In 2 (5 O, was 6 O) 2.83 -185 -79 -79 -85 0.47", "O 161 (In2Zn2) 2.90 3.89 4.01 3.78 4.20 0.43", "O 103 (In3) 3.38 4.51 4.90 4.55 5.16 0.31", "O 133 (In3Zn) 3.42 -2.14 -2.27 -2.16 -2.47 0.53", "O 157 (In3Zn) 3.44 1.73 -1.75 -1.59 -1.87 0.86", "O 110 (In2Zn2) 3.45 -2.02 -2.13 -2.08 -2.20 0.91", "O 117 (In4) 3.63 2.92 2.24 2.15 2.34 0.52", "Zn 71 (4 O, was 5 O) 3.70 24.1 31.9 32.6 32.2 0.35", "O 162 (In3Zn) 3.70 1.26 1.14 1.11 1.27 0.47", "O 165 (In2Zn2) 3.77 -2.39 -1.89 -1.81 -1.99 0.46", "Zn 49 (4 O) 3.86 17.8 18.2 18.5 18.7 0.32", "O 149 (In3Zn) 3.91 -3.01 -3.22 -3.07 -3.44 0.97", "Zn 50 (4 O) 3.99 -22.3 -21.9 -22.3 -23.2 0.09", "Zn 70 (4 O) 4.00 21.4 21.7 22.0 22.2 0.41"]}, "run_times": ["r²SCAN ground state, with core levels and field gradients, in VASP, 2 runs (167 to 168 atoms): 782 to 785 s each on 16 vCPUs (AMD EPYC).", "LAK ground state, with core levels and field gradients, in VASP (167 atoms): 836 s on 16 vCPUs (AMD EPYC).", "HSE06 ground state, with core levels and field gradients, in VASP (167 atoms): 3,178 s on 16 vCPUs (AMD EPYC)."]}